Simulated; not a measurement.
{"formula": "Mg8Ir2Ga", "space_group": "C2/m", "property": "orbital make-up of the electronic states", "method": {"name": "r²SCAN, with Löwdin's projections of the states", "program": "our DFT code", "known_error": "In our tests on 61 crystals, our DFT code and VASP agreed within 0.05 eV on a centre and 1 point on a share nine times in ten, but another choice of orbitals often changes a share by 10 to 60% of itself, and typically moves a centre by 0.1 eV, or by 0.3 for an early metal's d and 0.7 for a metal's p."}, "notes": ["Our DFT code projects the states on free atoms' orbitals, made orthogonal by Löwdin's method, and our own script averages over energy, so counts and shares are approximate.", "A shell's centre is the mean energy of the middle 80% of its filled states, over all its element's atoms, and its marks are the means around their 10% and 90% points. Its count includes its share of the bonds, so a formally empty shell has one too.", "Energies are from the Fermi level, and states are counted down to −12 eV, or −17 for Ga 4s and Ga 4p. A shell may have gaps between its marks, so its centre is a mean and needn't be a level. Weight in a distant band can pull a mark far out, and the centre too.", "Densities of states are of both spins, and are converged to about 5%, except beside narrow peaks and in dips. Those at the Fermi level are averaged over about 0.1 eV, so beside a steep edge they take in its tail.", "These states are calculated without spin–orbit coupling, which would split Ir 5d."], "caution": "Some of these results are doubtful; see the notes after them.", "values": {"filled_shells": {"Ir 5d": {"electrons_per_atom": 8.8, "centre_eV": -2.35, "lower_mark_eV": -3.5, "upper_mark_eV": -1.3}, "Ga 4s": {"electrons_per_atom": 1.7, "centre_eV": -6.23, "lower_mark_eV": -8.1, "upper_mark_eV": -2.4}, "Ga 4p": {"electrons_per_atom": 3.7, "centre_eV": -2.43, "lower_mark_eV": -5.0, "upper_mark_eV": -0.6}}, "states_at_the_fermi_level_per_eV_per_atom": 0.29, "mean_states_per_eV_per_atom_in_ranges_from_the_fermi_level": {"−1.5 to 0 eV": 0.38, "−0.3 to 0 eV": 0.25, "0 to 0.3 eV": 0.3, "0 to 1.5 eV": 0.33}, "shares_at_the_fermi_level_percent": {"Ir 5d": 23, "Ga 4p": 15, "Ga 4s": 1, "the rest": 60}, "states_at_the_fermi_level_per_eV_per_atom_of_its_element": {"Ir 5d": 0.37, "Ga 4s": 0.044, "Ga 4p": 0.49}}, "structure": {"cell": {"a": 14.503, "b": 4.467, "c": 6.765, "beta": 113.63}, "sites": [["Mg", "4i", 0.1242, 0, 0.4481], ["Mg", "4i", 0.1753, 0, 0.9151], ["Mg", "4i", 0.3309, 0, 0.7665], ["Mg", "4i", 0.47, 0, 0.2704], ["Ir", "4i", 0.3002, 0, 0.3391], ["Ga", "2a", 0, 0, 0]], "relaxed_in": "r²SCAN", "starting_structure": "a calculated one from the Alexandria database"}, "ground_state": {"method": "r²SCAN", "program": "our DFT code", "energy_above_hull_meV_per_atom": 60, "magnetic_order": "none"}, "notes_on_the_results": {"notes": ["Within 1.5 eV of the Fermi level the density of states, per eV and atom and averaged over about 0.1 eV, is highest (0.61) at the lower end of that range. Within 1.5 eV of the Fermi level it is lowest (0.24) at −0.20 eV.", "The rest of the states lies in shells that aren't named, such as most elements' outer s, or in no orbital, as between the atoms. At the Fermi level it is so large that the named shells are a poor description. Most metals' empty p shells aren't projected on, so their neighbours' counts and shares take in part of that weight."]}, "run_times": {"this_property": ["Our DFT code, r²SCAN single point with density of states (11 atoms, 486 k-points, 2,816-point k-mesh for the density of states): 59 s on 16 vCPUs (AMD EPYC)."]}}